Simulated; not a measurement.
{"formula": "Sc3P2Se", "space_group": "I4/mmm", "property": "orbital make-up of the electronic states", "method": {"name": "r²SCAN, with Löwdin's projections of the states", "program": "our DFT code", "known_error": "In our tests on 61 crystals, our DFT code and VASP agreed within 0.05 eV on a centre and 1 point on a share nine times in ten, but another choice of orbitals often changes a share by 10 to 60% of itself, and typically moves a centre by 0.1 eV, or by 0.3 for an early metal's d and 0.7 for a metal's p."}, "notes": ["Our DFT code projects the states on free atoms' orbitals, made orthogonal by Löwdin's method, and our own script averages over energy, so counts and shares are approximate.", "A shell's centre is the mean energy of the middle 80% of its filled states, over all its element's atoms, and its marks are the means around their 10% and 90% points. Its count includes its share of the bonds, so a formally empty shell has one too.", "Energies are from the Fermi level, and states are counted down to −17 eV. A shell may have gaps between its marks, so its centre is a mean and needn't be a level. Weight in a distant band can pull a mark far out, and the centre too.", "Densities of states are of both spins, and are converged to about 5%, except beside narrow peaks and in dips. Those at the Fermi level are averaged over about 0.1 eV, so beside a steep edge they take in its tail.", "The rest of the states lies in shells that aren't named, such as most elements' outer s, or in no orbital, as between the atoms. Most metals' empty p shells aren't projected on, so their neighbours' counts and shares take in part of that weight.", "The d shell of Sc is wide enough to take in part of the neighbours' states, so its weight in the filled states and at the Fermi level can be too high.", "These states are calculated without spin–orbit coupling, which would split Se 4p."], "caution": "The crystal's structure or ground state is in some doubt; see the notes after the results.", "values": {"filled_shells": {"Sc 3d": {"electrons_per_atom": 1.8, "centre_eV": -3.35, "lower_mark_eV": null, "upper_mark_eV": -0.7}, "P 3p": {"electrons_per_atom": 4.1, "centre_eV": -3.22, "lower_mark_eV": -4.9, "upper_mark_eV": -2.1}, "Se 4p": {"electrons_per_atom": 4.7, "centre_eV": -5.03, "lower_mark_eV": -6.1, "upper_mark_eV": -3.4}}, "states_at_the_fermi_level_per_eV_per_atom": 0.27, "mean_states_per_eV_per_atom_in_ranges_from_the_fermi_level": {"−1.5 to 0 eV": 0.14, "−0.3 to 0 eV": 0.24, "0 to 0.3 eV": 0.32, "0 to 1.5 eV": 0.68}, "shares_at_the_fermi_level_percent": {"Sc 3d": 83, "P 3p": 8, "Se 4p": 3, "the rest": 6}, "states_at_the_fermi_level_per_eV_per_atom_of_its_element": {"Sc 3d": 0.45, "P 3p": 0.063, "Se 4p": 0.054}}, "structure": {"cell": {"a": 3.791, "c": 16.073}, "sites": [["Sc", "2a", 0, 0, 0], ["Sc", "4e", 0, 0, 0.3274], ["P", "4e", 0, 0, 0.1646], ["Se", "2b", 0, 0, 0.5]], "relaxed_in": "r²SCAN", "starting_structure": "a calculated one from the Alexandria database"}, "ground_state": {"method": "r²SCAN", "program": "our DFT code", "energy_above_hull_meV_per_atom": 36, "magnetic_order": "none"}, "notes_on_the_results": {"notes": ["Part of Sc 3d lies far down, among the s bands, which pull its lower mark down to −8.2 eV, so that isn't given as a value.", "Within 1.5 eV of the Fermi level the density of states, per eV and atom and averaged over about 0.1 eV, is highest (1.28) at the upper end of that range. Within 1.5 eV of the Fermi level it is lowest (0.077) at −1.05 eV.", "The remaining notes are on the crystal's structure and ground state.", "The crystal lies 36 meV per atom above another structure of this formula, one built by analogy with a form of Sc₃P₂Te, in space group P6_3/mmc."]}, "run_times": {"this_property": ["Our DFT code, r²SCAN single point with density of states (6 atoms, 10×10×10 k-mesh, 18×18×18 k-mesh for the density of states): 21 s on 16 vCPUs (Intel Xeon)."]}}